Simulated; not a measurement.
{"formula": "Fe4Pt5Al", "space_group": "P4/mmm", "property": "optical response and colour of a metal", "method": {"name": "r²SCAN", "program": "dft", "known_error": "In our tests on 21 metals, its reflectance near 633 nm missed the measured one by 4 percentage points in the median, but by 19 to 28 in copper, TiN and AuAl₂, and in an earlier test by 38 in VN."}, "notes": ["The spectrum is that of independent particles, without local fields or spin–orbit coupling. The free electrons' damping isn't calculated, but taken as 0.1 eV. The transitions between bands are smeared by 0.1 eV, and their lifetimes, which would smooth peaks and dips, are left out.", "A reflectance is a flat surface's at normal incidence, and the colour is that of its mirror reflection in daylight. They and ε are means over polarisations. The film is free-standing and has that mean ε, and the sunlight is AM1.5G. The sphere is far smaller than the wavelength, and a value for a range is a mean over photon energy.", "These are the figures of the magnetic order that is given, and can change much with that order. The plasma energy and colour can be far off if the moments are false.", "The lowest plasmon is taken as the first energy at which ε₁ rises through zero with an ε₂ under 2, or under 5 if that zero is sharp. The strongest peak of energy loss can lie far higher. Over 8 eV ε₁ often grazes zero, so the plasmon can be many eV wide, and another zero could have counted. Its energy hasn't been tested against measurement.", "The remaining notes are on the crystal's structure and ground state.", "r²SCAN puts the magnetic metals Cr, Fe and Co too low in energy beside many of their compounds, so one that has been made can seem unstable, most of all where that element is among its competing phases.", "r²SCAN can give a metal moments that are too large, or that the real one lacks, and can choose the wrong order."], "caution": "The crystal's structure or ground state is in some doubt; see the notes after the results.", "structure": {"cell": {"a": 2.764, "c": 18.318}, "sites": [["Fe", "2g", 0, 0, 0.1004], ["Fe", "2g", 0, 0, 0.3007], ["Pt", "1c", 0.5, 0.5, 0], ["Pt", "2h", 0.5, 0.5, 0.201], ["Pt", "2h", 0.5, 0.5, 0.4056], ["Al", "1b", 0, 0, 0.5]], "relaxed_in": "r²SCAN", "starting_structure": "a calculated one from the Alexandria database"}, "values": {"unscreened_plasma_energy_of_free_electrons_eV": 5.91, "least_unscreened_plasma_energy_over_polarisations_eV": 5.54, "polarisation_of_plasmon_and_onset": "none, as they are those of the mean ε", "lowest_plasmon_eV": 22.21, "interband_onset_eV": null, "reflectance_percent": {"450 nm": 54, "550 nm": 58, "633 nm": 57, "650 nm": 57}, "permittivity_at_633_nm": {"ε1": 0.37, "ε2": 25}, "interband_ε2": {"0.5 eV": 38, "0.75 eV": 24, "1 eV": 24, "1.25 eV": 22, "1.5 eV": 24, "2 eV": 25, "3 eV": 16, "5 eV": 7.2}, "colour_CIELAB": {"L*": 81, "a*": -2, "b*": 3, "C*": 4}, "sunlight_absorbed_by_an_opaque_piece_percent": 38, "daylight_through_a_10_nm_film_percent": 18, "width_of_hyperbolic_range_eV": 0.0, "absorption_of_a_small_sphere_in_water_um2_per_um3": {"400 to 700 nm": 13, "700 to 1350 nm": 5.4}, "mean_interband_ε2_from_800_to_2500_nm": 24}, "ground_state": {"method": "r²SCAN", "program": "dft", "energy_above_hull_meV_per_atom": 11, "magnetic_order": "ferromagnetic", "kind_of_order_is_decided_in_this_method": false}, "notes_on_the_results": {"notes": ["The free electrons' plasma energy is 5.91 eV (6.1 across c and 5.5 along c). The mean ε₁ first rises through zero at 1.54 eV, but with an ε₂ of 24 that is too damped to count as a plasmon. The lowest zero that is sharp, or has little loss, is the plasmon at 22.21 eV.", "The mean ε₂ of the transitions between bands is already over 1 at 0.3 eV, the lowest energy that is looked at, so no onset is given. A clear window, in which it stays under 1 just above the plasmon, is looked for only where the plasmon lies under 5 eV.", "At 633 nm, by axis, ε is 1.7 + 28i across c and −2.2 + 21i along c.", "The absorption of a small sphere of it in water has no strong, clear peak between 0.5 and 5 eV, but rises to 71 μm² per μm³ by 5 eV. The sphere's plasmon needs ε₁ near −3.5 and a small ε₂.", "From 1.21 eV to 2.07 eV, ε₁ is negative for one polarisation and positive for another, and that is the widest of several such stretches. But to count as hyperbolic it has to be larger in size than ε₂ in both, and no such range is 0.05 eV wide. Within that stretch it comes nearest at 1.64 eV, where ε is 4.3 + 27i across c and −5.8 + 19i along c.", "The remaining notes are on the crystal's structure and ground state.", "The magnetic order is undecided, since the lowest states are too close to rank with confidence."]}, "run_times": {"this_property": ["r²SCAN single point with independent-particle optics (10 atoms, 676 k-points, 338-point k-mesh for the optics, 178 bands, k·p interpolation between the k-points, spin-polarised): 2.0 min on 16 vCPUs (AMD EPYC)."]}}